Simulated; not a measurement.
{"material": "Rh on ZnSe(110)", "family": "semiconductors under one contact", "design": {"semiconductor": "ZnSe", "face": "(110)", "contact": "Rh"}, "name": "Rh on ZnSe(110)", "semiconductor": "ZnSe", "semiconductor_face": "(110)", "contact": "Rh", "contact_structure": "fcc", "contact_space_group": "Fm-3m", "spin": "none, so any magnetic order is left out", "terminating_element": null, "segregated_element": null, "method": "Periodic cells of alternating semiconductor and contact, each with two interfaces and its own orientation of the contact, which takes the strain. The learned potential PET-MAD chose each cell's endings and arrangement. Our DFT code then relaxed all but the semiconductor's middle in r²SCAN (PAW, 480 eV). A barrier joins r²SCAN's Fermi level to the bulk's HSE06 band edges through the electrostatic potential in that middle, with spin–orbit coupling in the valence edge. It and the interface energy are means of the cell's two interfaces. The interface energy is against the bulk semiconductor and the strained contact, whose strain energy is the learned potential's, at the chemical potentials given, which are in the middle of any range that is left free, and against the pure element for any added atoms. That with no reservoir has each cell at the potentials that favour it least, of those that the two crystals allow. A relaxation has settled once its forces are under 0.12 eV/Å and the next step promises under 0.03 eV, or once they are under 0.35 eV/Å and two steps have gained under 0.03 eV.", "check_against_measurements": {"summary": "The calculated electron barriers were compared with 84 published values, for cleanly laid metals and a few silicides on 16 semiconductors, and their difference between two semiconductors under one contact was 0.42 eV off (root mean square), or 0.38 eV without two partly finished cases. Diamond, SiC, GaN and ZnO were then set aside, as their barriers had been 0.6 to 1.2 eV off in separate checks of changing the contact, and on the other eleven it was 0.30 eV off, against 0.58 eV for predicting none, with barriers that were 0.16 eV too low on average, and nearly 0.4 eV on ZnS, ZnTe and CdTe. The difference between two contacts on one III–V crystal was worse than predicting none, and so was that between two nitrides or other such compounds on Si or Ge. On Ge, counting a later comparison, six of the seven contacts that were calculated under 0.35 eV measure 0.49 to 0.60. The ordered alloys, InAs, GaSb, AlSb, AlP, BP, BAs, BeTe, CdSe, the polar faces of CdS, compound contacts on any of these but Si and Ge, hole barriers, interface energies and the effect of changing the face are unchecked.", "properties": {"electron barrier": {"bar": "missed, with an error in a change of 0.42 eV, against a bar of 0.40 and 1.50 for predicting no change, once two partly finished cases are counted", "least_change_taken_as_resolved": "0.45 eV"}}, "failed": {"a barrier's change between two contacts on one III–V crystal": "an error in a change of 0.22 eV, against a bar of 0.40 and 0.17 for predicting no change", "a barrier's change between two nitrides or other such compounds on Si or Ge": "an error in a change of 0.36 eV, against a bar of 0.40 and 0.26 for predicting no change"}}, "notes": ["every interface is clean and at 0 K; the search lets the outer 3 to 4 Å of each crystal mix, which for a reactive metal can take up most or all of the contact, as that may be only 11 Å thick", "the search is short and can miss the lowest arrangement, and the barriers have no image lowering or band bending", "the k-mesh is shifted to leave out the zone's centre, so states at a band's very edge aren't sampled; a negative barrier means that the Fermi level lies in the band, and its size is rough", "VASP supplied the band edges' small steps from the k-mesh to the true extrema, and the spin–orbit shift"], "electron_barrier_eV": 0.94, "hole_barrier_eV": 1.35, "hse06_band_gap_eV": 2.29, "interface_energy_J_per_m2": 1.27, "interface_energy_with_no_reservoir_J_per_m2": 1.28, "values_are": "means over the cells", "cells_without_a_result": 0, "barrier_standard_error_eV": 0.08, "barrier_standard_error_is": "from these cells' scatter", "chemical_potentials_against_the_elements_eV": {"Zn": -0.85, "Se": -0.85, "Rh": 0.0}, "cells": [{"contact_face": "(110)", "contact_strains_percent": [-0.6, -0.6], "area_angstrom2": 90.8, "formula": "Rh89Se57Zn57", "electron_barrier_eV": 0.94, "hole_barrier_eV": 1.35, "interface_energy_J_per_m2": 1.35, "k_mesh": [4, 2, 1], "largest_force_eV_per_angstrom": 0.094, "relaxation_settled": true, "thickest_mixed_layer_angstrom": 1.4, "contact_atoms": 89, "contact_atoms_over_3.6_angstrom_from_the_semiconductors": 51, "structure_from_the_learned_potential": {"lattice_angstrom": [[8.015, 0.0, 0.0], [0.0, 11.334, 0.0], [-0.342, -4.038, 41.731]], "species": ["Rh", "Rh", "Rh", "Rh", "Rh", "Rh", "Rh", "Rh", "Rh", "Rh", "Rh", "Rh", "Rh", "Rh", "Rh", "Rh", "Rh", "Rh", "Zn", "Rh", "Rh", "Rh", "Rh", "Rh", "Rh", "Rh", "Rh", "Se", "Se", "Se", "Zn", "Zn", "Se", "Se", "Zn", "Se", "Se", "Zn", "Se", "Zn", "Zn", "Zn", "Se", "Se", "Se", "Zn", "Zn", "Se", "Se", "Zn", "Zn", "Zn", "Zn", "Zn", "Zn", "Se", "Se", "Se", "Se", "Se", "Se", "Se", "Se", "Zn", "Zn", "Zn", "Zn", "Se", "Se", "Se", "Se", "Zn", "Zn", "Zn", "Zn", "Se", "Se", "Se", "Se", "Zn", "Zn", "Zn", "Zn", "Se", "Se", "Se", "Se", "Zn", "Zn", "Zn", "Zn", "Se", "Se", "Se", "Se", "Zn", "Zn", "Zn", "Zn", "Se", "Se", "Se", "Se", "Zn", "Zn", "Zn", "Zn", "Se", "Se", "Se", "Se", "Zn", "Zn", "Zn", "Zn", "Se", "Se", "Se", "Se", "Zn", "Zn", "Zn", "Zn", "Zn", "Zn", "Zn", "Zn", "Se", "Se", "Se", "Se", "Se", "Se", "Se", "Se", "Rh", "Zn", "Zn", "Zn", "Rh", "Zn", "Rh", "Rh", "Rh", "Rh", "Rh", "Rh", "Rh", "Zn", "Rh", "Rh", "Rh", "Rh", "Rh", "Rh", "Rh", "Rh", "Rh", "Rh", "Rh", "Rh", "Rh", "Rh", "Rh", "Rh", "Rh", "Rh", "Rh", "Rh", "Rh", "Rh", "Rh", "Rh", "Rh", "Rh", "Rh", "Rh", "Rh", "Rh", "Rh", "Rh", "Rh", "Rh", "Rh", "Rh", "Rh", "Rh", "Rh", "Rh", "Rh", "Rh", "Rh", "Rh", "Rh", "Rh", "Rh", "Rh", "Rh", "Rh", "Rh", "Rh", "Rh", "Rh"], "cartesian_positions_angstrom": [[1.04, 8.662, -18.527], [3.716, 4.896, -18.526], [1.04, 1.104, -18.523], [6.382, 8.665, -18.516], [6.385, 1.106, -18.512], [6.381, 4.898, -18.492], [3.712, 8.673, -18.499], [1.036, 4.891, -18.478], [3.718, 1.115, -18.469], [2.377, 3.005, -17.248], [2.373, 6.782, -17.226], [5.069, 2.999, -17.216], [2.393, 10.568, -17.2], [5.056, 6.797, -17.198], [7.71, 10.527, -17.165], [5.043, 10.558, -17.15], [7.724, 3.054, -17.102], [7.723, 6.729, -17.08], [3.744, 4.938, -15.88], [1.004, 1.1, -15.833], [1.016, 8.651, -15.824], [6.404, 1.048, -15.816], [3.704, 8.664, -15.807], [6.375, 8.661, -15.802], [1.207, 4.875, -15.729], [6.283, 4.886, -15.713], [3.735, 1.444, -15.452], [2.376, 10.678, -14.751], [1.894, 2.838, -14.457], [5.617, 2.808, -14.458], [7.65, 10.54, -14.479], [5.039, 10.59, -14.491], [1.895, 7.004, -14.249], [5.767, 6.97, -14.168], [7.819, 5.661, -13.775], [4.164, 9.808, -12.123], [0.029, 9.811, -12.112], [2.089, 8.438, -12.052], [3.909, 4.544, -12.036], [6.087, 8.339, -11.923], [2.027, 3.096, -11.868], [5.788, 3.092, -11.846], [7.915, 4.296, -11.81], [2.021, 1.378, -10.139], [5.992, 1.404, -10.112], [8.01, 11.311, -10.137], [4.034, 11.266, -10.123], [2.002, 7.13, -9.983], [6.004, 7.052, -9.899], [3.974, 5.665, -9.926], [0.013, 5.721, -9.846], [2.02, 2.765, -8.057], [6.009, 2.793, -8.04], [1.993, 8.548, -7.988], [6.009, 8.556, -7.975], [8.007, 9.972, -8.055], [3.999, 9.954, -8.039], [4.003, 4.204, -7.983], [0.018, 4.189, -7.965], [6.011, 7.084, -6.011], [6.011, 1.417, -6.011], [2.004, 7.084, -6.011], [2.004, 1.417, -6.011], [0.0, 0.0, -6.011], [0.0, 5.667, -6.011], [4.007, 0.0, -6.011], [4.007, 5.667, -6.011], [0.0, 9.918, -4.007], [0.0, 4.25, -4.007], [4.007, 9.918, -4.007], [4.007, 4.25, -4.007], [2.004, 2.834, -4.007], [2.004, 8.501, -4.007], [6.011, 2.834, -4.007], [6.011, 8.501, -4.007], [2.004, 1.417, -2.004], [2.004, 7.084, -2.004], [6.011, 1.417, -2.004], [6.011, 7.084, -2.004], [4.007, 5.667, -2.004], [4.007, 0.0, -2.004], [0.0, 5.667, -2.004], [0.0, 0.0, -2.004], [4.007, 4.25, 0.0], [4.007, 9.918, 0.0], [0.0, 4.25, 0.0], [0.0, 9.918, 0.0], [6.011, 8.501, 0.0], [6.011, 2.834, 0.0], [2.004, 8.501, 0.0], [2.004, 2.834, 0.0], [6.011, 7.084, 2.004], [6.011, 1.417, 2.004], [2.004, 7.084, 2.004], [2.004, 1.417, 2.004], [0.0, 0.0, 2.004], [0.0, 5.667, 2.004], [4.007, 0.0, 2.004], [4.007, 5.667, 2.004], [0.0, 9.918, 4.007], [0.0, 4.25, 4.007], [4.007, 9.918, 4.007], [4.007, 4.25, 4.007], [2.004, 2.834, 4.007], [2.004, 8.501, 4.007], [6.011, 2.834, 4.007], [6.011, 8.501, 4.007], [2.004, 1.417, 6.011], [2.004, 7.084, 6.011], [6.011, 1.417, 6.011], [6.011, 7.084, 6.011], [4.007, 5.667, 6.011], [4.007, 0.0, 6.011], [0.0, 5.667, 6.011], [0.0, 0.0, 6.011], [3.981, 9.851, 7.93], [0.041, 9.895, 7.98], [7.991, 4.238, 8.032], [4.014, 4.254, 8.039], [6.03, 8.514, 8.015], [1.996, 2.862, 8.018], [5.994, 2.83, 8.016], [2.002, 8.409, 8.072], [3.958, 11.336, 9.808], [0.052, 11.478, 9.803], [8.018, 5.774, 9.905], [4.041, 5.789, 9.923], [5.977, 1.358, 10.011], [6.04, 7.211, 10.094], [2.043, 1.54, 10.165], [2.013, 7.096, 10.147], [3.809, 9.678, 11.723], [0.382, 9.794, 11.768], [7.825, 4.634, 12.217], [4.256, 4.618, 12.22], [0.718, 0.882, 12.421], [6.01, 8.228, 12.47], [6.098, 1.029, 12.523], [3.335, 0.94, 12.574], [2.034, 5.163, 12.981], [2.059, 7.576, 13.11], [2.087, 10.09, 13.512], [7.466, 6.451, 13.778], [4.672, 2.779, 13.767], [4.617, 6.432, 13.791], [7.433, 2.815, 13.784], [4.77, 10.362, 13.808], [7.353, 10.327, 13.808], [2.023, 2.726, 13.854], [6.051, 8.354, 15.058], [0.702, 0.847, 15.124], [3.398, 8.402, 15.152], [6.044, 4.64, 15.157], [6.046, 0.906, 15.148], [0.686, 8.389, 15.161], [3.37, 0.848, 15.173], [3.354, 4.622, 15.238], [0.713, 4.635, 15.238], [2.034, 10.293, 16.408], [4.711, 10.295, 16.468], [2.039, 6.546, 16.458], [4.701, 2.745, 16.482], [7.385, 2.745, 16.487], [7.382, 6.542, 16.48], [7.381, 10.295, 16.482], [4.69, 6.529, 16.499], [2.03, 2.713, 16.503], [3.368, 0.836, 17.855], [3.375, 8.43, 17.849], [3.366, 4.629, 17.857], [0.699, 0.835, 17.837], [0.697, 8.424, 17.841], [0.704, 4.636, 17.857], [6.046, 0.841, 17.82], [6.042, 8.416, 17.802], [6.046, 4.621, 17.832], [2.032, 10.295, 19.173], [2.035, 6.527, 19.166], [2.032, 2.734, 19.201], [7.375, 10.298, 19.217], [7.376, 6.524, 19.187], [7.38, 2.737, 19.201], [4.713, 10.295, 19.203], [4.709, 6.522, 19.188], [4.707, 2.736, 19.191], [0.696, 8.408, 20.522], [0.697, 4.634, 20.526], [0.693, 0.852, 20.546], [6.043, 8.403, 20.521], [6.044, 4.633, 20.506], [6.045, 0.856, 20.524], [3.372, 8.405, 20.536], [3.373, 4.636, 20.547], [3.372, 0.848, 20.511], [7.377, 6.517, 21.9], [7.376, 2.753, 21.904], [7.376, 10.301, 21.892], [4.708, 6.518, 21.872], [4.708, 2.742, 21.871], [4.707, 10.293, 21.877], [2.033, 6.52, 21.842], [2.034, 2.736, 21.858], [2.035, 10.294, 21.858]]}, "structure_relaxed_in_r2scan": {"lattice_angstrom": [[8.015, 0.0, 0.0], [0.0, 11.334, 0.0], [-0.335, -4.039, 41.732]], "species": ["Rh", "Rh", "Rh", "Rh", "Rh", "Rh", "Rh", "Rh", "Rh", "Rh", "Rh", "Rh", "Rh", "Rh", "Rh", "Rh", "Rh", "Rh", "Zn", "Rh", "Rh", "Rh", "Rh", "Rh", "Rh", "Rh", "Rh", "Se", "Se", "Se", "Zn", "Zn", "Se", "Se", "Zn", "Se", "Se", "Zn", "Se", "Zn", "Zn", "Zn", "Se", "Se", "Se", "Zn", "Zn", "Se", "Se", "Zn", "Zn", "Zn", "Zn", "Zn", "Zn", "Se", "Se", "Se", "Se", "Se", "Se", "Se", "Se", "Zn", "Zn", "Zn", "Zn", "Se", "Se", "Se", "Se", "Zn", "Zn", "Zn", "Zn", "Se", "Se", "Se", "Se", "Zn", "Zn", "Zn", "Zn", "Se", "Se", "Se", "Se", "Zn", "Zn", "Zn", "Zn", "Se", "Se", "Se", "Se", "Zn", "Zn", "Zn", "Zn", "Se", "Se", "Se", "Se", "Zn", "Zn", "Zn", "Zn", "Se", "Se", "Se", "Se", "Zn", "Zn", "Zn", "Zn", "Se", "Se", "Se", "Se", "Zn", "Zn", "Zn", "Zn", "Zn", "Zn", "Zn", "Zn", "Se", "Se", "Se", "Se", "Se", "Se", "Se", "Se", "Rh", "Zn", "Zn", "Zn", "Rh", "Zn", "Rh", "Rh", "Rh", "Rh", "Rh", "Rh", "Rh", "Zn", "Rh", "Rh", "Rh", "Rh", "Rh", "Rh", "Rh", "Rh", "Rh", "Rh", "Rh", "Rh", "Rh", "Rh", "Rh", "Rh", "Rh", "Rh", "Rh", "Rh", "Rh", "Rh", "Rh", "Rh", "Rh", "Rh", "Rh", "Rh", "Rh", "Rh", "Rh", "Rh", "Rh", "Rh", "Rh", "Rh", "Rh", "Rh", "Rh", "Rh", "Rh", "Rh", "Rh", "Rh", "Rh", "Rh", "Rh", "Rh", "Rh", "Rh", "Rh", "Rh", "Rh", "Rh"], "cartesian_positions_angstrom": [[1.035, 8.669, -18.522], [3.711, 4.895, -18.529], [1.034, 1.103, -18.519], [6.378, 8.665, -18.524], [6.386, 1.104, -18.517], [6.384, 4.905, -18.491], [3.71, 8.695, -18.495], [1.033, 4.898, -18.485], [3.712, 1.124, -18.495], [2.375, 3.009, -17.232], [2.37, 6.794, -17.23], [5.064, 3.004, -17.202], [2.375, 10.587, -17.209], [5.057, 6.806, -17.187], [7.694, 10.536, -17.149], [5.042, 10.576, -17.141], [7.722, 3.046, -17.096], [7.722, 6.729, -17.078], [3.743, 4.953, -15.897], [0.995, 1.093, -15.816], [1.011, 8.655, -15.818], [6.393, 1.037, -15.791], [3.7, 8.65, -15.81], [6.371, 8.66, -15.804], [1.209, 4.899, -15.74], [6.276, 4.894, -15.728], [3.719, 1.375, -15.514], [2.36, 10.632, -14.765], [1.896, 2.851, -14.497], [5.586, 2.81, -14.477], [7.631, 10.544, -14.441], [5.037, 10.559, -14.469], [1.927, 7.021, -14.252], [5.783, 6.993, -14.126], [7.817, 5.65, -13.783], [4.163, 9.798, -12.095], [0.027, 9.81, -12.074], [2.081, 8.433, -12.06], [3.908, 4.567, -12.03], [6.097, 8.312, -11.943], [2.042, 3.101, -11.873], [5.779, 3.109, -11.857], [7.923, 4.287, -11.805], [2.026, 1.38, -10.136], [5.991, 1.41, -10.114], [8.009, 11.322, -10.139], [4.036, 11.265, -10.126], [2.0, 7.126, -9.974], [6.005, 7.051, -9.889], [3.972, 5.671, -9.92], [0.013, 5.719, -9.85], [2.02, 2.763, -8.063], [6.009, 2.793, -8.048], [1.989, 8.551, -7.993], [6.01, 8.56, -7.979], [8.007, 9.977, -8.049], [3.999, 9.953, -8.033], [4.004, 4.203, -7.978], [0.018, 4.187, -7.962], [6.011, 7.084, -6.011], [6.011, 1.417, -6.011], [2.004, 7.084, -6.011], [2.004, 1.417, -6.011], [0.0, 0.0, -6.011], [0.0, 5.667, -6.011], [4.007, 0.0, -6.011], [4.007, 5.667, -6.011], [0.0, 9.918, -4.007], [0.0, 4.25, -4.007], [4.007, 9.918, -4.007], [4.007, 4.25, -4.007], [2.004, 2.834, -4.007], [2.004, 8.501, -4.007], [6.011, 2.834, -4.007], [6.011, 8.501, -4.007], [2.004, 1.417, -2.004], [2.004, 7.084, -2.004], [6.011, 1.417, -2.004], [6.011, 7.084, -2.004], [4.007, 5.667, -2.004], [4.007, 0.0, -2.004], [0.0, 5.667, -2.004], [0.0, 0.0, -2.004], [4.007, 4.25, 0.0], [4.007, 9.918, 0.0], [0.0, 4.25, 0.0], [0.0, 9.918, 0.0], [6.011, 8.501, 0.0], [6.011, 2.834, 0.0], [2.004, 8.501, 0.0], [2.004, 2.834, 0.0], [6.011, 7.084, 2.004], [6.011, 1.417, 2.004], [2.004, 7.084, 2.004], [2.004, 1.417, 2.004], [0.0, 0.0, 2.004], [0.0, 5.667, 2.004], [4.007, 0.0, 2.004], [4.007, 5.667, 2.004], [0.0, 9.918, 4.007], [0.0, 4.25, 4.007], [4.007, 9.918, 4.007], [4.007, 4.25, 4.007], [2.004, 2.834, 4.007], [2.004, 8.501, 4.007], [6.011, 2.834, 4.007], [6.011, 8.501, 4.007], [2.004, 1.417, 6.011], [2.004, 7.084, 6.011], [6.011, 1.417, 6.011], [6.011, 7.084, 6.011], [4.007, 5.667, 6.011], [4.007, 0.0, 6.011], [0.0, 5.667, 6.011], [0.0, 0.0, 6.011], [3.977, 9.843, 7.921], [0.04, 9.9, 7.986], [7.984, 4.237, 8.022], [4.008, 4.253, 8.029], [6.031, 8.513, 8.026], [1.988, 2.861, 8.027], [5.985, 2.832, 8.017], [1.994, 8.405, 8.083], [3.922, 11.319, 9.818], [0.044, 11.486, 9.829], [8.01, 5.762, 9.919], [4.038, 5.777, 9.938], [5.947, 1.335, 9.968], [6.034, 7.196, 10.079], [2.037, 1.545, 10.151], [2.008, 7.074, 10.132], [3.789, 9.662, 11.714], [0.358, 9.768, 11.765], [7.812, 4.641, 12.239], [4.272, 4.628, 12.243], [0.716, 0.862, 12.4], [6.025, 8.258, 12.456], [6.096, 1.023, 12.486], [3.336, 0.936, 12.588], [2.037, 5.172, 12.879], [2.05, 7.57, 13.151], [2.078, 10.127, 13.528], [7.451, 6.469, 13.781], [4.675, 2.774, 13.782], [4.644, 6.454, 13.791], [7.409, 2.818, 13.798], [4.764, 10.351, 13.798], [7.384, 10.324, 13.825], [2.011, 2.726, 13.822], [6.053, 8.359, 15.082], [0.706, 0.864, 15.129], [3.407, 8.393, 15.163], [6.045, 4.647, 15.144], [6.058, 0.913, 15.136], [0.68, 8.38, 15.169], [3.385, 0.838, 15.181], [3.35, 4.624, 15.218], [0.728, 4.634, 15.21], [2.04, 10.291, 16.416], [4.719, 10.293, 16.463], [2.039, 6.551, 16.477], [4.707, 2.746, 16.486], [7.386, 2.757, 16.488], [7.386, 6.538, 16.494], [7.378, 10.294, 16.479], [4.696, 6.524, 16.499], [2.041, 2.722, 16.501], [3.38, 0.841, 17.856], [3.375, 8.431, 17.855], [3.377, 4.625, 17.851], [0.7, 0.838, 17.831], [0.699, 8.424, 17.86], [0.706, 4.637, 17.847], [6.055, 0.848, 17.803], [6.048, 8.419, 17.811], [6.052, 4.629, 17.836], [2.042, 10.302, 19.163], [2.043, 6.525, 19.163], [2.042, 2.736, 19.199], [7.381, 10.303, 19.216], [7.384, 6.522, 19.201], [7.387, 2.743, 19.199], [4.714, 10.302, 19.194], [4.712, 6.526, 19.19], [4.707, 2.736, 19.201], [0.701, 8.416, 20.53], [0.702, 4.631, 20.522], [0.699, 0.854, 20.532], [6.047, 8.414, 20.508], [6.052, 4.632, 20.498], [6.048, 0.855, 20.511], [3.375, 8.412, 20.532], [3.374, 4.638, 20.541], [3.375, 0.848, 20.52], [7.378, 6.517, 21.909], [7.377, 2.736, 21.9], [7.381, 10.3, 21.901], [4.716, 6.528, 21.868], [4.712, 2.745, 21.876], [4.714, 10.297, 21.89], [2.04, 6.525, 21.829], [2.041, 2.742, 21.858], [2.037, 10.301, 21.859]]}}, {"contact_face": "(110)", "contact_strains_percent": [-0.6, -0.6], "area_angstrom2": 90.8, "formula": "Rh92Se53Zn52", "electron_barrier_eV": 0.7, "hole_barrier_eV": 1.59, "interface_energy_J_per_m2": 1.43, "k_mesh": [4, 2, 1], "largest_force_eV_per_angstrom": 0.072, "relaxation_settled": true, "thickest_mixed_layer_angstrom": 0.2, "contact_atoms": 92, "contact_atoms_over_3.6_angstrom_from_the_semiconductors": 58, "structure_from_the_learned_potential": {"lattice_angstrom": [[8.015, 0.0, 0.0], [0.0, 11.334, 0.0], [3.818, 0.371, 39.788]], "species": ["Rh", "Rh", "Rh", "Rh", "Rh", "Rh", "Rh", "Rh", "Rh", "Rh", "Rh", "Rh", "Rh", "Rh", "Rh", "Rh", "Rh", "Rh", "Rh", "Rh", "Rh", "Rh", "Rh", "Rh", "Rh", "Rh", "Rh", "Se", "Se", "Zn", "Zn", "Zn", "Rh", "Se", "Zn", "Se", "Se", "Se", "Se", "Se", "Se", "Zn", "Zn", "Zn", "Zn", "Zn", "Zn", "Zn", "Zn", "Se", "Se", "Se", "Se", "Se", "Se", "Se", "Se", "Zn", "Zn", "Zn", "Zn", "Se", "Se", "Se", "Se", "Zn", "Zn", "Zn", "Zn", "Se", "Se", "Se", "Se", "Zn", "Zn", "Zn", "Zn", "Se", "Se", "Se", "Se", "Zn", "Zn", "Zn", "Zn", "Se", "Se", "Se", "Se", "Zn", "Zn", "Zn", "Zn", "Se", "Se", "Se", "Se", "Zn", "Zn", "Zn", "Zn", "Se", "Se", "Se", "Se", "Zn", "Zn", "Zn", "Zn", "Se", "Se", "Se", "Se", "Zn", "Zn", "Zn", "Zn", "Zn", "Zn", "Zn", "Se", "Zn", "Se", "Se", "Se", "Se", "Se", "Se", "Zn", "Rh", "Se", "Zn", "Zn", "Zn", "Rh", "Rh", "Rh", "Rh", "Rh", "Rh", "Rh", "Rh", "Rh", "Rh", "Rh", "Rh", "Rh", "Rh", "Rh", "Rh", "Rh", "Rh", "Rh", "Rh", "Rh", "Rh", "Rh", "Rh", "Rh", "Rh", "Rh", "Rh", "Rh", "Rh", "Rh", "Rh", "Rh", "Rh", "Rh", "Rh", "Rh", "Rh", "Rh", "Rh", "Rh", "Rh", "Rh", "Rh", "Rh", "Rh", "Rh", "Rh", "Rh", "Rh", "Rh", "Rh", "Rh", "Rh", "Rh", "Rh", "Rh", "Rh", "Rh", "Rh", "Rh", "Rh", "Rh"], "cartesian_positions_angstrom": [[3.25, 7.08, -16.612], [4.994, 2.045, -16.614], [5.897, 10.851, -16.611], [0.556, 3.29, -16.606], [1.435, 0.776, -16.599], [6.808, 8.332, -16.597], [2.366, 9.606, -16.59], [4.126, 4.558, -16.608], [7.712, 5.822, -16.59], [0.113, 10.218, -15.327], [1.922, 5.196, -15.278], [3.694, 11.486, -15.295], [6.333, 3.924, -15.284], [5.521, 6.46, -15.281], [4.562, 8.974, -15.261], [7.215, 1.415, -15.257], [1.033, 7.72, -15.254], [2.718, 2.644, -15.244], [4.15, 4.569, -13.998], [4.947, 2.079, -13.946], [3.294, 7.043, -13.894], [0.509, 3.274, -13.908], [7.718, 5.817, -13.863], [6.868, 8.361, -13.821], [1.343, 0.726, -13.813], [5.95, 10.879, -13.752], [2.352, 9.591, -13.737], [3.665, 0.286, -12.766], [4.62, 8.768, -12.769], [7.06, 1.639, -12.602], [5.577, 6.304, -12.621], [1.119, 7.589, -12.603], [1.98, 5.129, -12.545], [0.116, 10.255, -12.458], [2.382, 2.554, -12.34], [7.725, 4.404, -11.909], [4.18, 4.1, -11.623], [6.155, 1.419, -10.152], [1.914, 7.219, -10.094], [5.965, 7.087, -10.076], [1.988, 1.482, -10.021], [0.077, 11.29, -9.966], [3.9, 5.814, -9.818], [4.058, 0.25, -9.889], [7.993, 5.812, -9.726], [6.035, 2.795, -8.057], [5.977, 8.482, -8.039], [1.995, 8.522, -8.002], [2.024, 2.826, -7.984], [4.007, 9.944, -8.084], [7.993, 9.884, -8.016], [4.014, 4.224, -7.977], [0.014, 4.207, -7.961], [6.011, 7.084, -6.011], [6.011, 1.417, -6.011], [2.004, 7.084, -6.011], [2.004, 1.417, -6.011], [0.0, 0.0, -6.011], [0.0, 5.667, -6.011], [4.007, 0.0, -6.011], [4.007, 5.667, -6.011], [0.0, 9.918, -4.007], [0.0, 4.25, -4.007], [4.007, 9.918, -4.007], [4.007, 4.25, -4.007], [2.004, 2.834, -4.007], [2.004, 8.501, -4.007], [6.011, 2.834, -4.007], [6.011, 8.501, -4.007], [2.004, 1.417, -2.004], [2.004, 7.084, -2.004], [6.011, 1.417, -2.004], [6.011, 7.084, -2.004], [4.007, 5.667, -2.004], [4.007, 0.0, -2.004], [0.0, 5.667, -2.004], [0.0, 0.0, -2.004], [4.007, 4.25, 0.0], [4.007, 9.918, 0.0], [0.0, 4.25, 0.0], [0.0, 9.918, 0.0], [6.011, 8.501, 0.0], [6.011, 2.834, 0.0], [2.004, 8.501, 0.0], [2.004, 2.834, 0.0], [6.011, 7.084, 2.004], [6.011, 1.417, 2.004], [2.004, 7.084, 2.004], [2.004, 1.417, 2.004], [0.0, 0.0, 2.004], [0.0, 5.667, 2.004], [4.007, 0.0, 2.004], [4.007, 5.667, 2.004], [0.0, 9.918, 4.007], [0.0, 4.25, 4.007], [4.007, 9.918, 4.007], [4.007, 4.25, 4.007], [2.004, 2.834, 4.007], [2.004, 8.501, 4.007], [6.011, 2.834, 4.007], [6.011, 8.501, 4.007], [2.004, 1.417, 6.011], [2.004, 7.084, 6.011], [6.011, 1.417, 6.011], [6.011, 7.084, 6.011], [4.007, 5.667, 6.011], [4.007, 0.0, 6.011], [0.0, 5.667, 6.011], [0.0, 0.0, 6.011], [0.03, 9.866, 7.965], [4.01, 9.884, 7.976], [8.003, 4.212, 8.019], [3.991, 4.314, 8.076], [2.024, 2.877, 7.964], [5.937, 2.873, 7.989], [6.035, 8.466, 8.049], [2.047, 8.439, 8.039], [7.955, 11.534, 9.669], [3.893, 11.428, 9.829], [0.108, 5.694, 9.918], [5.891, 1.476, 10.02], [4.107, 5.678, 10.151], [6.145, 7.08, 10.1], [1.91, 1.544, 10.108], [2.095, 7.087, 10.087], [4.221, 9.682, 11.699], [7.513, 10.33, 11.834], [4.202, 4.312, 12.256], [2.299, 8.337, 12.282], [1.824, 11.093, 12.292], [0.111, 4.796, 12.36], [6.91, 7.558, 12.466], [0.948, 2.226, 12.488], [5.32, 1.313, 12.495], [7.492, 0.504, 13.684], [2.208, 4.282, 13.676], [6.721, 3.124, 13.667], [5.678, 5.569, 13.748], [0.381, 9.264, 13.749], [4.76, 8.123, 13.733], [1.135, 6.702, 13.741], [3.09, 1.773, 13.789], [3.988, 10.688, 13.829], [3.496, 6.194, 15.056], [2.559, 8.66, 15.072], [5.345, 1.196, 15.095], [7.01, 7.444, 15.099], [1.745, 11.235, 15.085], [0.807, 2.413, 15.109], [6.157, 9.957, 15.118], [4.37, 3.668, 15.125], [7.934, 4.915, 15.212], [4.819, 8.073, 16.409], [7.514, 0.507, 16.415], [0.399, 9.349, 16.434], [2.168, 4.311, 16.434], [3.94, 10.592, 16.446], [3.044, 1.784, 16.439], [1.255, 6.821, 16.437], [6.613, 3.034, 16.457], [5.692, 5.559, 16.464], [2.604, 8.714, 17.797], [7.047, 7.457, 17.799], [3.486, 6.195, 17.786], [1.717, 11.224, 17.789], [6.159, 9.967, 17.795], [0.822, 2.409, 17.801], [5.277, 1.141, 17.801], [7.947, 4.937, 17.804], [4.376, 3.658, 17.791], [0.375, 9.339, 19.137], [4.827, 8.079, 19.14], [1.262, 6.827, 19.135], [7.502, 0.52, 19.134], [3.936, 10.595, 19.167], [6.608, 3.035, 19.14], [3.043, 1.777, 19.132], [5.712, 5.56, 19.134], [2.155, 4.301, 19.146], [6.168, 9.966, 20.485], [2.601, 8.705, 20.491], [7.052, 7.448, 20.49], [5.268, 1.153, 20.488], [1.708, 11.226, 20.492], [4.381, 3.673, 20.472], [0.816, 2.41, 20.487], [3.494, 6.189, 20.469], [7.94, 4.931, 20.456], [3.939, 10.597, 21.836], [0.372, 9.33, 21.832], [4.83, 8.076, 21.837], [3.046, 1.786, 21.835], [7.498, 0.523, 21.822], [2.15, 4.304, 21.828], [6.601, 3.044, 21.826], [1.271, 6.813, 21.82], [5.721, 5.558, 21.845]]}, "structure_relaxed_in_r2scan": {"lattice_angstrom": [[8.015, 0.0, 0.0], [0.0, 11.334, 0.0], [3.811, 0.367, 39.806]], "species": ["Rh", "Rh", "Rh", "Rh", "Rh", "Rh", "Rh", "Rh", "Rh", "Rh", "Rh", "Rh", "Rh", "Rh", "Rh", "Rh", "Rh", "Rh", "Rh", "Rh", "Rh", "Rh", "Rh", "Rh", "Rh", "Rh", "Rh", "Se", "Se", "Zn", "Zn", "Zn", "Rh", "Se", "Zn", "Se", "Se", "Se", "Se", "Se", "Se", "Zn", "Zn", "Zn", "Zn", "Zn", "Zn", "Zn", "Zn", "Se", "Se", "Se", "Se", "Se", "Se", "Se", "Se", "Zn", "Zn", "Zn", "Zn", "Se", "Se", "Se", "Se", "Zn", "Zn", "Zn", "Zn", "Se", "Se", "Se", "Se", "Zn", "Zn", "Zn", "Zn", "Se", "Se", "Se", "Se", "Zn", "Zn", "Zn", "Zn", "Se", "Se", "Se", "Se", "Zn", "Zn", "Zn", "Zn", "Se", "Se", "Se", "Se", "Zn", "Zn", "Zn", "Zn", "Se", "Se", "Se", "Se", "Zn", "Zn", "Zn", "Zn", "Se", "Se", "Se", "Se", "Zn", "Zn", "Zn", "Zn", "Zn", "Zn", "Zn", "Se", "Zn", "Se", "Se", "Se", "Se", "Se", "Se", "Zn", "Rh", "Se", "Zn", "Zn", "Zn", "Rh", "Rh", "Rh", "Rh", "Rh", "Rh", "Rh", "Rh", "Rh", "Rh", "Rh", "Rh", "Rh", "Rh", "Rh", "Rh", "Rh", "Rh", "Rh", "Rh", "Rh", "Rh", "Rh", "Rh", "Rh", "Rh", "Rh", "Rh", "Rh", "Rh", "Rh", "Rh", "Rh", "Rh", "Rh", "Rh", "Rh", "Rh", "Rh", "Rh", "Rh", "Rh", "Rh", "Rh", "Rh", "Rh", "Rh", "Rh", "Rh", "Rh", "Rh", "Rh", "Rh", "Rh", "Rh", "Rh", "Rh", "Rh", "Rh", "Rh", "Rh", "Rh", "Rh"], "cartesian_positions_angstrom": [[3.253, 7.08, -16.647], [5.002, 2.05, -16.621], [5.905, 10.856, -16.631], [0.555, 3.295, -16.623], [1.442, 0.787, -16.638], [6.817, 8.341, -16.622], [2.367, 9.612, -16.612], [4.143, 4.564, -16.628], [7.726, 5.828, -16.607], [0.125, 10.228, -15.337], [1.95, 5.195, -15.298], [3.705, 11.502, -15.3], [6.344, 3.94, -15.307], [5.537, 6.47, -15.292], [4.566, 8.957, -15.284], [7.24, 1.409, -15.273], [1.037, 7.734, -15.258], [2.725, 2.651, -15.261], [4.168, 4.566, -14.009], [4.956, 2.102, -13.969], [3.292, 7.029, -13.924], [0.512, 3.291, -13.931], [7.745, 5.802, -13.897], [6.874, 8.355, -13.86], [1.36, 0.746, -13.836], [5.941, 10.88, -13.771], [2.382, 9.605, -13.735], [3.672, 0.323, -12.798], [4.612, 8.741, -12.786], [7.072, 1.635, -12.638], [5.598, 6.291, -12.651], [1.131, 7.581, -12.604], [1.996, 5.1, -12.588], [0.112, 10.261, -12.488], [2.234, 2.522, -12.221], [7.74, 4.443, -11.892], [4.132, 4.077, -11.637], [6.158, 1.412, -10.145], [1.904, 7.225, -10.069], [5.951, 7.099, -10.038], [1.969, 1.434, -9.959], [0.05, 11.231, -9.999], [3.889, 5.808, -9.865], [4.067, 0.259, -9.886], [7.977, 5.824, -9.732], [6.032, 2.79, -8.072], [5.97, 8.483, -8.039], [1.992, 8.527, -8.012], [2.022, 2.845, -7.981], [4.005, 9.95, -8.067], [7.987, 9.884, -7.994], [4.018, 4.228, -7.979], [0.004, 4.209, -7.952], [6.011, 7.084, -6.011], [6.011, 1.417, -6.011], [2.004, 7.084, -6.011], [2.004, 1.417, -6.011], [0.0, 0.0, -6.011], [0.0, 5.667, -6.011], [4.007, 0.0, -6.011], [4.007, 5.667, -6.011], [0.0, 9.918, -4.007], [0.0, 4.25, -4.007], [4.007, 9.918, -4.007], [4.007, 4.25, -4.007], [2.004, 2.834, -4.007], [2.004, 8.501, -4.007], [6.011, 2.834, -4.007], [6.011, 8.501, -4.007], [2.004, 1.417, -2.004], [2.004, 7.084, -2.004], [6.011, 1.417, -2.004], [6.011, 7.084, -2.004], [4.007, 5.667, -2.004], [4.007, 0.0, -2.004], [0.0, 5.667, -2.004], [0.0, 0.0, -2.004], [4.007, 4.25, 0.0], [4.007, 9.918, 0.0], [0.0, 4.25, 0.0], [0.0, 9.918, 0.0], [6.011, 8.501, 0.0], [6.011, 2.834, 0.0], [2.004, 8.501, 0.0], [2.004, 2.834, 0.0], [6.011, 7.084, 2.004], [6.011, 1.417, 2.004], [2.004, 7.084, 2.004], [2.004, 1.417, 2.004], [0.0, 0.0, 2.004], [0.0, 5.667, 2.004], [4.007, 0.0, 2.004], [4.007, 5.667, 2.004], [0.0, 9.918, 4.007], [0.0, 4.25, 4.007], [4.007, 9.918, 4.007], [4.007, 4.25, 4.007], [2.004, 2.834, 4.007], [2.004, 8.501, 4.007], [6.011, 2.834, 4.007], [6.011, 8.501, 4.007], [2.004, 1.417, 6.011], [2.004, 7.084, 6.011], [6.011, 1.417, 6.011], [6.011, 7.084, 6.011], [4.007, 5.667, 6.011], [4.007, 0.0, 6.011], [0.0, 5.667, 6.011], [0.0, 0.0, 6.011], [0.022, 9.863, 7.951], [4.002, 9.879, 7.968], [7.999, 4.212, 8.004], [3.988, 4.323, 8.064], [2.027, 2.882, 7.973], [5.926, 2.881, 7.991], [6.028, 8.465, 8.065], [2.041, 8.436, 8.055], [7.918, 11.552, 9.649], [3.855, 11.405, 9.855], [0.098, 5.672, 9.935], [5.852, 1.473, 9.992], [4.102, 5.668, 10.183], [6.137, 7.066, 10.077], [1.884, 1.539, 10.07], [2.084, 7.066, 10.069], [4.233, 9.665, 11.698], [7.563, 10.334, 11.815], [4.206, 4.28, 12.269], [2.29, 8.343, 12.274], [1.84, 11.121, 12.325], [0.08, 4.826, 12.399], [6.894, 7.59, 12.47], [0.942, 2.236, 12.478], [5.344, 1.279, 12.499], [7.521, 0.485, 13.705], [2.204, 4.294, 13.684], [6.718, 3.116, 13.69], [5.685, 5.566, 13.742], [0.39, 9.286, 13.769], [4.751, 8.12, 13.75], [1.172, 6.729, 13.776], [3.1, 1.767, 13.777], [3.972, 10.652, 13.844], [3.498, 6.184, 15.052], [2.57, 8.678, 15.09], [5.356, 1.194, 15.09], [7.017, 7.453, 15.09], [1.746, 11.242, 15.111], [0.818, 2.41, 15.1], [6.16, 9.969, 15.139], [4.362, 3.678, 15.139], [7.95, 4.92, 15.203], [4.817, 8.076, 16.407], [7.51, 0.517, 16.441], [0.394, 9.361, 16.446], [2.164, 4.305, 16.455], [3.951, 10.599, 16.461], [3.049, 1.787, 16.442], [1.262, 6.828, 16.452], [6.612, 3.047, 16.461], [5.698, 5.564, 16.464], [2.61, 8.715, 17.81], [7.05, 7.454, 17.793], [3.492, 6.197, 17.792], [1.719, 11.226, 17.807], [6.16, 9.969, 17.817], [0.824, 2.414, 17.81], [5.285, 1.152, 17.804], [7.95, 4.933, 17.802], [4.372, 3.67, 17.802], [0.375, 9.332, 19.147], [4.835, 8.082, 19.141], [1.272, 6.829, 19.139], [7.508, 0.524, 19.149], [3.945, 10.602, 19.178], [6.609, 3.042, 19.143], [3.038, 1.775, 19.132], [5.72, 5.563, 19.144], [2.158, 4.304, 19.162], [6.17, 9.966, 20.491], [2.607, 8.711, 20.488], [7.056, 7.447, 20.483], [5.28, 1.159, 20.479], [1.72, 11.228, 20.494], [4.386, 3.674, 20.47], [0.818, 2.416, 20.498], [3.496, 6.193, 20.471], [7.944, 4.936, 20.462], [3.944, 10.601, 21.845], [0.374, 9.336, 21.837], [4.833, 8.081, 21.835], [3.042, 1.787, 21.823], [7.504, 0.521, 21.836], [2.149, 4.304, 21.827], [6.597, 3.041, 21.825], [1.288, 6.82, 21.819], [5.721, 5.565, 21.838]]}}, {"contact_face": "(111)", "contact_strains_percent": [2.8, -3.6], "area_angstrom2": 68.1, "formula": "Rh62Se39Zn39", "electron_barrier_eV": 1.07, "hole_barrier_eV": 1.22, "interface_energy_J_per_m2": 1.16, "k_mesh": [4, 4, 1], "largest_force_eV_per_angstrom": 0.088, "relaxation_settled": true, "thickest_mixed_layer_angstrom": 0.2, "contact_atoms": 62, "contact_atoms_over_3.6_angstrom_from_the_semiconductors": 32, "structure_from_the_learned_potential": {"lattice_angstrom": [[4.007, 5.667, 0.0], [-8.015, 5.667, 0.0], [-2.628, 2.85, 38.933]], "species": ["Rh", "Rh", "Rh", "Rh", "Rh", "Rh", "Rh", "Rh", "Rh", "Rh", "Rh", "Rh", "Rh", "Rh", "Rh", "Rh", "Rh", "Rh", "Rh", "Zn", "Zn", "Rh", "Se", "Se", "Se", "Zn", "Se", "Se", "Se", "Zn", "Zn", "Zn", "Zn", "Zn", "Zn", "Se", "Se", "Se", "Se", "Se", "Se", "Zn", "Zn", "Zn", "Se", "Se", "Se", "Zn", "Zn", "Zn", "Se", "Se", "Se", "Zn", "Zn", "Zn", "Se", "Se", "Se", "Zn", "Zn", "Zn", "Se", "Se", "Se", "Zn", "Zn", "Zn", "Se", "Se", "Se", "Zn", "Zn", "Zn", "Se", "Se", "Se", "Zn", "Zn", "Zn", "Se", "Se", "Se", "Zn", "Zn", "Zn", "Zn", "Zn", "Zn", "Se", "Se", "Se", "Zn", "Se", "Se", "Se", "Rh", "Zn", "Zn", "Rh", "Rh", "Rh", "Rh", "Rh", "Rh", "Rh", "Rh", "Rh", "Rh", "Rh", "Rh", "Rh", "Rh", "Rh", "Rh", "Rh", "Rh", "Rh", "Rh", "Rh", "Rh", "Rh", "Rh", "Rh", "Rh", "Rh", "Rh", "Rh", "Rh", "Rh", "Rh", "Rh", "Rh", "Rh", "Rh", "Rh", "Rh", "Rh", "Rh", "Rh"], "cartesian_positions_angstrom": [[-3.607, 10.942, -16.218], [2.21, 3.744, -16.184], [-3.202, 8.361, -16.201], [-5.392, 6.839, -16.17], [-5.052, 4.252, -16.173], [1.864, 6.317, -16.177], [0.033, 2.189, -16.166], [-0.68, 7.336, -16.187], [-0.355, 4.761, -16.143], [-2.512, 3.217, -16.148], [-2.857, 5.782, -16.145], [-6.949, 6.629, -14.059], [-4.739, 8.236, -14.037], [2.88, 5.196, -14.008], [-0.09, 8.691, -14.008], [0.356, 6.205, -14.008], [-2.555, 9.726, -13.983], [-4.444, 5.696, -13.965], [0.703, 3.514, -13.929], [-1.49, 2.051, -13.942], [-2.216, 7.17, -13.956], [-1.884, 4.611, -13.737], [-0.1, 4.816, -12.133], [-3.697, 4.41, -12.101], [-4.089, 9.804, -12.076], [-6.168, 7.958, -11.997], [2.037, 7.236, -10.193], [-2.0, 7.268, -10.176], [-6.032, 6.944, -9.892], [3.849, 5.709, -9.903], [-3.833, 5.786, -9.824], [0.013, 6.019, -9.753], [-1.976, 2.78, -8.078], [-2.006, 8.458, -8.066], [-6.04, 8.533, -7.984], [-0.009, 4.282, -8.039], [-4.021, 9.884, -8.001], [-3.988, 4.216, -7.997], [-2.004, 7.084, -6.011], [-6.011, 7.084, -6.011], [-2.004, 1.417, -6.011], [-4.007, 5.667, -6.011], [-8.014, 5.667, -6.011], [0.0, 5.667, -6.011], [-4.007, 4.25, -4.007], [-4.007, 9.918, -4.007], [0.0, 4.25, -4.007], [-2.004, 8.501, -4.007], [-6.011, 8.501, -4.007], [-2.004, 2.834, -4.007], [-2.004, 7.084, -2.004], [-6.011, 7.084, -2.004], [-2.004, 1.417, -2.004], [-4.007, 5.667, -2.004], [-8.014, 5.667, -2.004], [0.0, 5.667, -2.004], [-4.007, 4.25, 0.0], [-4.007, 9.918, 0.0], [0.0, 4.25, 0.0], [-2.004, 8.501, 0.0], [-6.011, 8.501, 0.0], [-2.004, 2.834, 0.0], [-2.004, 7.084, 2.004], [-6.011, 7.084, 2.004], [-2.004, 1.417, 2.004], [-4.007, 5.667, 2.004], [-8.014, 5.667, 2.004], [0.0, 5.667, 2.004], [-4.007, 4.25, 4.007], [-4.007, 9.918, 4.007], [0.0, 4.25, 4.007], [-2.004, 8.501, 4.007], [-6.011, 8.501, 4.007], [-2.004, 2.834, 4.007], [-2.004, 7.084, 6.011], [-6.011, 7.084, 6.011], [-2.004, 1.417, 6.011], [-4.007, 5.667, 6.011], [-8.014, 5.667, 6.011], [0.0, 5.667, 6.011], [-0.013, 4.21, 7.996], [-3.989, 9.88, 7.998], [-4.021, 4.283, 8.038], [-2.038, 2.87, 7.979], [-6.011, 8.451, 8.068], [-1.977, 8.444, 8.076], [-3.998, 6.006, 9.768], [-7.845, 5.779, 9.827], [-0.16, 5.718, 9.876], [1.981, 6.946, 9.89], [-6.012, 7.263, 10.18], [-1.972, 7.233, 10.192], [-2.208, 2.256, 12.008], [-0.057, 4.139, 12.106], [-4.102, 4.784, 12.108], [-3.692, 10.072, 12.119], [-5.875, 4.606, 13.735], [-1.472, 7.717, 13.942], [-6.21, 7.165, 13.941], [-3.282, 3.52, 13.944], [3.585, 5.696, 13.965], [-3.622, 6.18, 13.988], [1.476, 4.062, 13.987], [-4.068, 8.665, 14.001], [-1.13, 5.21, 13.988], [-0.707, 2.576, 13.991], [1.077, 6.628, 14.071], [-5.192, 6.007, 16.141], [-0.84, 9.11, 16.149], [-3.342, 10.134, 16.131], [-3.013, 7.558, 16.174], [0.278, 1.374, 16.159], [-2.294, 2.396, 16.153], [-5.555, 8.578, 16.174], [-2.657, 4.979, 16.167], [-0.488, 6.538, 16.198], [2.112, 5.478, 16.197], [-0.089, 3.953, 16.202], [-1.657, 3.793, 18.326], [-2.025, 6.376, 18.375], [-4.562, 7.396, 18.362], [0.894, 2.766, 18.36], [0.164, 7.919, 18.367], [-2.381, 8.963, 18.351], [-4.923, 9.975, 18.367], [0.521, 5.335, 18.382], [-4.209, 4.824, 18.389], [-6.743, 5.86, 18.326], [-1.286, 1.214, 18.375], [-1.029, 5.201, 20.56], [-1.4, 7.771, 20.571], [-3.949, 8.785, 20.569], [1.522, 4.162, 20.575], [-3.206, 3.648, 20.556], [-5.77, 4.684, 20.55], [3.723, 5.706, 20.552], [1.167, 6.742, 20.542], [-3.583, 6.217, 20.606], [-6.116, 7.256, 20.527], [-0.661, 2.615, 20.577]]}, "structure_relaxed_in_r2scan": {"lattice_angstrom": [[4.007, 5.667, 0.0], [-8.015, 5.667, 0.0], [-2.619, 2.846, 38.941]], "species": ["Rh", "Rh", "Rh", "Rh", "Rh", "Rh", "Rh", "Rh", "Rh", "Rh", "Rh", "Rh", "Rh", "Rh", "Rh", "Rh", "Rh", "Rh", "Rh", "Zn", "Zn", "Rh", "Se", "Se", "Se", "Zn", "Se", "Se", "Se", "Zn", "Zn", "Zn", "Zn", "Zn", "Zn", "Se", "Se", "Se", "Se", "Se", "Se", "Zn", "Zn", "Zn", "Se", "Se", "Se", "Zn", "Zn", "Zn", "Se", "Se", "Se", "Zn", "Zn", "Zn", "Se", "Se", "Se", "Zn", "Zn", "Zn", "Se", "Se", "Se", "Zn", "Zn", "Zn", "Se", "Se", "Se", "Zn", "Zn", "Zn", "Se", "Se", "Se", "Zn", "Zn", "Zn", "Se", "Se", "Se", "Zn", "Zn", "Zn", "Zn", "Zn", "Zn", "Se", "Se", "Se", "Zn", "Se", "Se", "Se", "Rh", "Zn", "Zn", "Rh", "Rh", "Rh", "Rh", "Rh", "Rh", "Rh", "Rh", "Rh", "Rh", "Rh", "Rh", "Rh", "Rh", "Rh", "Rh", "Rh", "Rh", "Rh", "Rh", "Rh", "Rh", "Rh", "Rh", "Rh", "Rh", "Rh", "Rh", "Rh", "Rh", "Rh", "Rh", "Rh", "Rh", "Rh", "Rh", "Rh", "Rh", "Rh", "Rh", "Rh"], "cartesian_positions_angstrom": [[-3.592, 10.942, -16.23], [2.218, 3.745, -16.179], [-3.215, 8.366, -16.199], [-5.391, 6.848, -16.178], [-5.043, 4.261, -16.202], [1.856, 6.316, -16.196], [0.043, 2.191, -16.172], [-0.673, 7.337, -16.177], [-0.344, 4.761, -16.165], [-2.5, 3.21, -16.184], [-2.844, 5.783, -16.175], [-6.91, 6.626, -14.07], [-4.762, 8.242, -13.987], [2.9, 5.206, -14.053], [-0.076, 8.721, -14.046], [0.363, 6.195, -14.009], [-2.543, 9.724, -13.993], [-4.449, 5.687, -13.986], [0.678, 3.536, -13.964], [-1.488, 2.061, -13.927], [-2.218, 7.173, -13.941], [-1.87, 4.634, -13.721], [-0.076, 4.817, -12.111], [-3.678, 4.427, -12.114], [-4.068, 9.823, -12.138], [-6.28, 7.929, -12.003], [2.037, 7.229, -10.176], [-2.003, 7.271, -10.167], [-6.035, 6.945, -9.88], [3.843, 5.723, -9.846], [-3.83, 5.782, -9.832], [0.004, 6.009, -9.764], [-1.978, 2.774, -8.076], [-1.997, 8.449, -8.066], [-6.051, 8.532, -7.98], [-0.014, 4.282, -8.034], [-4.02, 9.869, -7.987], [-3.987, 4.216, -7.994], [-2.004, 7.084, -6.011], [-6.011, 7.084, -6.011], [-2.004, 1.417, -6.011], [-4.007, 5.667, -6.011], [-8.014, 5.667, -6.011], [0.0, 5.667, -6.011], [-4.007, 4.25, -4.007], [-4.007, 9.918, -4.007], [0.0, 4.25, -4.007], [-2.004, 8.501, -4.007], [-6.011, 8.501, -4.007], [-2.004, 2.834, -4.007], [-2.004, 7.084, -2.004], [-6.011, 7.084, -2.004], [-2.004, 1.417, -2.004], [-4.007, 5.667, -2.004], [-8.014, 5.667, -2.004], [0.0, 5.667, -2.004], [-4.007, 4.25, 0.0], [-4.007, 9.918, 0.0], [0.0, 4.25, 0.0], [-2.004, 8.501, 0.0], [-6.011, 8.501, 0.0], [-2.004, 2.834, 0.0], [-2.004, 7.084, 2.004], [-6.011, 7.084, 2.004], [-2.004, 1.417, 2.004], [-4.007, 5.667, 2.004], [-8.014, 5.667, 2.004], [0.0, 5.667, 2.004], [-4.007, 4.25, 4.007], [-4.007, 9.918, 4.007], [0.0, 4.25, 4.007], [-2.004, 8.501, 4.007], [-6.011, 8.501, 4.007], [-2.004, 2.834, 4.007], [-2.004, 7.084, 6.011], [-6.011, 7.084, 6.011], [-2.004, 1.417, 6.011], [-4.007, 5.667, 6.011], [-8.014, 5.667, 6.011], [0.0, 5.667, 6.011], [-0.012, 4.2, 7.981], [-3.989, 9.874, 7.987], [-4.026, 4.281, 8.035], [-2.045, 2.871, 7.974], [-6.007, 8.443, 8.07], [-1.979, 8.435, 8.079], [-4.004, 6.003, 9.769], [-7.848, 5.773, 9.821], [-0.165, 5.71, 9.852], [1.977, 6.94, 9.859], [-6.016, 7.257, 10.169], [-1.973, 7.222, 10.177], [-2.228, 2.217, 11.995], [-0.025, 4.184, 12.11], [-4.112, 4.794, 12.129], [-3.712, 10.083, 12.101], [-5.895, 4.619, 13.719], [-1.465, 7.73, 13.918], [-6.222, 7.173, 13.924], [-3.274, 3.528, 13.954], [3.601, 5.674, 13.998], [-3.621, 6.168, 14.027], [1.459, 4.077, 14.021], [-4.069, 8.681, 14.003], [-1.125, 5.213, 13.99], [-0.728, 2.602, 13.95], [1.117, 6.634, 14.078], [-5.191, 6.024, 16.169], [-0.853, 9.12, 16.185], [-3.348, 10.137, 16.153], [-3.014, 7.561, 16.165], [0.276, 1.381, 16.151], [-2.278, 2.398, 16.152], [-5.571, 8.589, 16.181], [-2.647, 4.978, 16.183], [-0.469, 6.544, 16.197], [2.114, 5.49, 16.2], [-0.1, 3.965, 16.214], [-1.66, 3.801, 18.345], [-2.021, 6.382, 18.378], [-4.56, 7.402, 18.356], [0.895, 2.769, 18.368], [0.164, 7.924, 18.364], [-2.383, 8.97, 18.366], [-4.918, 9.984, 18.377], [0.532, 5.345, 18.389], [-4.198, 4.84, 18.405], [-6.758, 5.87, 18.337], [-1.288, 1.223, 18.38], [-1.009, 5.197, 20.562], [-1.392, 7.768, 20.565], [-3.94, 8.784, 20.564], [1.54, 4.157, 20.576], [-3.202, 3.653, 20.557], [-5.764, 4.684, 20.56], [3.722, 5.704, 20.563], [1.171, 6.74, 20.552], [-3.561, 6.217, 20.59], [-6.113, 7.247, 20.519], [-0.647, 2.618, 20.567]]}}, {"contact_face": "(100)", "contact_strains_percent": [5.5, -0.6], "area_angstrom2": 45.4, "formula": "Rh40Se30Zn30", "electron_barrier_eV": 1.04, "hole_barrier_eV": 1.25, "interface_energy_J_per_m2": 1.12, "k_mesh": [6, 4, 1], "largest_force_eV_per_angstrom": 0.061, "relaxation_settled": true, "thickest_mixed_layer_angstrom": 0.2, "contact_atoms": 40, "contact_atoms_over_3.6_angstrom_from_the_semiconductors": 20, "structure_from_the_learned_potential": {"lattice_angstrom": [[0.0, 5.667, 0.0], [-8.015, 0.0, 0.0], [-0.003, -2.829, 42.957]], "species": ["Rh", "Rh", "Rh", "Rh", "Rh", "Rh", "Rh", "Rh", "Rh", "Rh", "Zn", "Rh", "Se", "Se", "Zn", "Se", "Se", "Zn", "Zn", "Se", "Se", "Zn", "Zn", "Zn", "Zn", "Se", "Se", "Se", "Se", "Zn", "Zn", "Se", "Se", "Zn", "Zn", "Se", "Se", "Zn", "Zn", "Se", "Se", "Zn", "Zn", "Se", "Se", "Zn", "Zn", "Se", "Se", "Zn", "Zn", "Se", "Se", "Zn", "Zn", "Se", "Se", "Zn", "Zn", "Zn", "Zn", "Se", "Se", "Zn", "Zn", "Se", "Se", "Zn", "Se", "Se", "Rh", "Zn", "Rh", "Rh", "Rh", "Rh", "Rh", "Rh", "Rh", "Rh", "Rh", "Rh", "Rh", "Rh", "Rh", "Rh", "Rh", "Rh", "Rh", "Rh", "Rh", "Rh", "Rh", "Rh", "Rh", "Rh", "Rh", "Rh", "Rh", "Rh"], "cartesian_positions_angstrom": [[-2.708, 1.724, -17.781], [-5.317, 1.724, -17.782], [-0.005, 1.727, -17.774], [-5.342, 4.523, -17.743], [-2.686, 4.523, -17.742], [-0.005, 4.644, -17.731], [-6.699, 3.201, -15.973], [-1.327, 3.204, -15.973], [-6.644, 0.318, -15.916], [-1.381, 0.319, -15.918], [-4.013, 5.762, -15.894], [-4.012, 2.907, -15.733], [-5.727, 1.845, -14.261], [-2.294, 1.847, -14.261], [-8.021, 4.657, -14.264], [-4.007, 4.438, -12.174], [-8.013, 4.186, -11.931], [-5.878, 2.966, -11.873], [-2.133, 2.966, -11.871], [-2.035, 1.413, -10.016], [-5.981, 1.413, -10.018], [-4.008, 5.602, -10.055], [0.0, 5.728, -10.003], [-6.008, 2.837, -8.008], [-2.004, 2.838, -8.007], [0.0, 4.264, -8.028], [-4.007, 4.249, -8.014], [-6.011, 1.417, -6.011], [-2.004, 1.417, -6.011], [-4.007, 0.0, -6.011], [0.0, 0.0, -6.011], [-4.007, 4.25, -4.007], [0.0, 4.25, -4.007], [-2.004, 2.834, -4.007], [-6.011, 2.834, -4.007], [-2.004, 1.417, -2.004], [-6.011, 1.417, -2.004], [0.0, 0.0, -2.004], [-4.007, 0.0, -2.004], [0.0, 4.25, 0.0], [-4.007, 4.25, 0.0], [-6.011, 2.834, 0.0], [-2.004, 2.834, 0.0], [-6.011, 1.417, 2.004], [-2.004, 1.417, 2.004], [-4.007, 0.0, 2.004], [0.0, 0.0, 2.004], [-4.007, 4.25, 4.007], [0.0, 4.25, 4.007], [-2.004, 2.834, 4.007], [-6.011, 2.834, 4.007], [-2.004, 1.417, 6.011], [-6.011, 1.417, 6.011], [0.0, 0.0, 6.011], [-4.007, 0.0, 6.011], [-4.007, 4.247, 8.011], [0.0, 4.262, 8.027], [-6.008, 2.835, 8.01], [-2.004, 2.836, 8.01], [0.001, 5.724, 10.003], [-4.007, 5.597, 10.053], [-5.981, 1.409, 10.019], [-2.034, 1.408, 10.018], [-2.13, 2.96, 11.876], [-5.877, 2.955, 11.881], [0.003, 4.18, 11.93], [-4.006, 4.432, 12.172], [-0.003, 4.658, 14.26], [-2.292, 1.849, 14.263], [-5.729, 1.849, 14.264], [-4.008, 2.905, 15.738], [-4.011, 5.764, 15.897], [-1.378, 0.32, 15.919], [-6.643, 0.32, 15.92], [-1.323, 3.207, 15.975], [-6.698, 3.204, 15.975], [-0.004, 4.648, 17.735], [-5.342, 4.525, 17.742], [-2.685, 4.526, 17.743], [-0.005, 1.729, 17.776], [-2.708, 1.726, 17.785], [-5.316, 1.726, 17.785], [-6.674, 0.34, 19.617], [-4.013, 0.295, 19.592], [-1.353, 0.339, 19.616], [-6.69, 3.138, 19.621], [-4.013, 3.178, 19.617], [-1.337, 3.138, 19.62], [-5.347, 4.575, 21.47], [-2.68, 4.574, 21.47], [-0.006, 4.551, 21.47], [-5.348, 1.742, 21.488], [-2.681, 1.742, 21.488], [-0.007, 1.717, 21.487], [-4.015, 3.132, 23.366], [-1.354, 3.174, 23.342], [-6.675, 3.175, 23.342], [-4.014, 0.344, 23.341], [-1.339, 0.306, 23.338], [-6.691, 0.305, 23.338]]}, "structure_relaxed_in_r2scan": {"lattice_angstrom": [[0.0, 5.667, 0.0], [-8.015, 0.0, 0.0], [0.0, -2.83, 42.92]], "species": ["Rh", "Rh", "Rh", "Rh", "Rh", "Rh", "Rh", "Rh", "Rh", "Rh", "Zn", "Rh", "Se", "Se", "Zn", "Se", "Se", "Zn", "Zn", "Se", "Se", "Zn", "Zn", "Zn", "Zn", "Se", "Se", "Se", "Se", "Zn", "Zn", "Se", "Se", "Zn", "Zn", "Se", "Se", "Zn", "Zn", "Se", "Se", "Zn", "Zn", "Se", "Se", "Zn", "Zn", "Se", "Se", "Zn", "Zn", "Se", "Se", "Zn", "Zn", "Se", "Se", "Zn", "Zn", "Zn", "Zn", "Se", "Se", "Zn", "Zn", "Se", "Se", "Zn", "Se", "Se", "Rh", "Zn", "Rh", "Rh", "Rh", "Rh", "Rh", "Rh", "Rh", "Rh", "Rh", "Rh", "Rh", "Rh", "Rh", "Rh", "Rh", "Rh", "Rh", "Rh", "Rh", "Rh", "Rh", "Rh", "Rh", "Rh", "Rh", "Rh", "Rh", "Rh"], "cartesian_positions_angstrom": [[-2.708, 1.73, -17.775], [-5.316, 1.73, -17.775], [-0.005, 1.724, -17.778], [-5.342, 4.528, -17.732], [-2.683, 4.528, -17.732], [-0.005, 4.656, -17.7], [-6.7, 3.191, -15.983], [-1.325, 3.192, -15.982], [-6.649, 0.331, -15.897], [-1.376, 0.332, -15.897], [-4.012, 5.749, -15.88], [-4.012, 2.972, -15.718], [-5.72, 1.863, -14.269], [-2.304, 1.864, -14.268], [-8.02, 4.639, -14.264], [-4.008, 4.432, -12.169], [-8.016, 4.164, -11.927], [-5.874, 2.961, -11.876], [-2.143, 2.961, -11.875], [-2.036, 1.403, -10.016], [-5.98, 1.404, -10.017], [-4.008, 5.589, -10.058], [-0.0, 5.728, -10.018], [-6.012, 2.835, -8.014], [-2.002, 2.835, -8.014], [0.0, 4.262, -8.028], [-4.007, 4.242, -8.007], [-6.011, 1.417, -6.011], [-2.004, 1.417, -6.011], [-4.007, 0.0, -6.011], [0.0, 0.0, -6.011], [-4.007, 4.25, -4.007], [0.0, 4.25, -4.007], [-2.004, 2.834, -4.007], [-6.011, 2.834, -4.007], [-2.004, 1.417, -2.004], [-6.011, 1.417, -2.004], [0.0, 0.0, -2.004], [-4.007, 0.0, -2.004], [0.0, 4.25, 0.0], [-4.007, 4.25, 0.0], [-6.011, 2.834, 0.0], [-2.004, 2.834, 0.0], [-6.011, 1.417, 2.004], [-2.004, 1.417, 2.004], [-4.007, 0.0, 2.004], [0.0, 0.0, 2.004], [-4.007, 4.25, 4.007], [0.0, 4.25, 4.007], [-2.004, 2.834, 4.007], [-6.011, 2.834, 4.007], [-2.004, 1.417, 6.011], [-6.011, 1.417, 6.011], [0.0, 0.0, 6.011], [-4.007, 0.0, 6.011], [-4.007, 4.241, 8.007], [0.0, 4.262, 8.028], [-6.012, 2.834, 8.016], [-2.002, 2.834, 8.016], [0.001, 5.725, 10.02], [-4.007, 5.587, 10.059], [-5.979, 1.402, 10.019], [-2.034, 1.402, 10.019], [-2.141, 2.958, 11.88], [-5.872, 2.958, 11.881], [0.0, 4.163, 11.933], [-4.007, 4.429, 12.17], [-0.004, 4.64, 14.271], [-2.302, 1.867, 14.278], [-5.719, 1.866, 14.278], [-4.011, 2.974, 15.727], [-4.011, 5.752, 15.891], [-1.375, 0.334, 15.907], [-6.648, 0.334, 15.907], [-1.324, 3.195, 15.993], [-6.698, 3.194, 15.992], [-0.004, 4.659, 17.711], [-5.341, 4.532, 17.744], [-2.682, 4.531, 17.743], [-0.004, 1.727, 17.789], [-2.707, 1.734, 17.786], [-5.316, 1.734, 17.786], [-6.667, 0.344, 19.592], [-4.011, 0.27, 19.564], [-1.356, 0.344, 19.592], [-6.698, 3.136, 19.619], [-4.012, 3.173, 19.626], [-1.326, 3.136, 19.619], [-5.351, 4.572, 21.466], [-2.673, 4.572, 21.466], [-0.005, 4.56, 21.431], [-5.351, 1.739, 21.468], [-2.673, 1.738, 21.467], [-0.005, 1.726, 21.502], [-4.012, 3.104, 23.369], [-1.357, 3.178, 23.341], [-6.667, 3.178, 23.341], [-4.012, 0.34, 23.307], [-1.326, 0.302, 23.314], [-6.698, 0.302, 23.314]]}}], "notes_on_the_results": {"notes": ["the search could add or remove atoms at the chemical potentials given, as if from a reservoir, and the interface energy includes what that gained; had the two crystals been their only source, with pure elements left over, the same cells would give 1.28 J/m², or less if those elements reacted in turn", "the calculated gap is 0.2 to 0.4 eV narrower than the measured one"]}, "run_times": ["structure search with the learned potential PET-MAD, 8 runs (93 to 209 atoms): 604 to 1,146 s each on 16 vCPUs (AMD EPYC).", "r²SCAN relaxation in our DFT code, 2 runs (197 to 203 atoms): 219 to 243 s each on 60 vCPUs (AMD EPYC, Intel Xeon).", "r²SCAN single point in our DFT code (203 atoms): 542 s on 60 vCPUs (Intel Xeon).", "r²SCAN single point in our DFT code, 2 runs (140 to 197 atoms): 181 to 216 s each on 60 vCPUs (AMD EPYC, Intel Xeon).", "r²SCAN relaxation in our DFT code, 2 runs (100 to 140 atoms): 96 to 333 s each on 16 vCPUs (AMD EPYC).", "r²SCAN single point in our DFT code (100 atoms): 202 s on 16 vCPUs (AMD EPYC)."]}